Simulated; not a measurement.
{"formula": "Na2VO(P2O7)", "space_group": "P4bm", "property": "piezoelectric response", "method": {"name": "r²SCAN+U (U = 1 eV on V), from the Berry phases and stresses of strained cells, the Born charges and the vibrations at Γ, at 0 K", "program": "dft", "known_error": "In our tests of r²SCAN on three crystals like wurtzite, d₃₃ was 2 to 20% from the measured one, and a soft crystal's coefficients, or those whose electrons' and atoms' parts largely cancel, can be much further off; none of those tests was on a magnet."}, "notes": ["The remaining notes are on the crystal's structure and ground state.", "A real form can lie above another if it is made at high pressure or temperature. DFT can also misrank two forms, as r²SCAN puts rutile above anatase, and hcp Co above bcc.", "r²SCAN+U can choose the wrong magnetic order, or give one to a crystal that really has none.", "A U can give moments to a compound with one d electron that really has none, as it does the metal SrVO₃, and VO₂, whose ions really pair."], "caution": "Some of these results are doubtful; see the notes after them.", "structure": {"cell": {"a": 8.251, "c": 4.88}, "sites": [["Na", "4c", 0.1744, 0.6744, 0], ["V", "2a", 0, 0, 0.4469], ["P", "4c", 0.3707, 0.8707, 0.4607], ["O", "2a", 0, 0, 0.7727], ["O", "2b", 0.5, 0, 0.3385], ["O", "4c", 0.3719, 0.8719, 0.7658], ["O", "8d", 0.0772, 0.2127, 0.3236]], "relaxed_in": "r²SCAN+U (U = 1 eV on V)", "starting_structure": "a calculated one from the Materials Project"}, "values": {"largest_longitudinal_e_C_per_m2": null, "largest_longitudinal_d_pC_per_N": null, "largest_shear_d_pC_per_N": null, "size_of_hydrostatic_d_pC_per_N": null, "largest_longitudinal_g_mV_m_per_N": null, "largest_thickness_coupling_k2_percent": null, "largest_shear_thickness_coupling_k2_percent": null, "largest_clamped_film_e31f_C_per_m2": null, "largest_harvesting_figure_GPa": null, "e_C_per_m2": null, "d_pC_per_N": null}, "ground_state": {"method": "r²SCAN+U", "program": "dft", "energy_above_hull_meV_per_atom": 48, "magnetic_order": "antiferromagnetic"}, "notes_on_the_results": {"notes": ["No reliable coefficients were found. A vibration at Γ is imaginary, at 38i cm⁻¹, so in r²SCAN+U the crystal would distort, unless zero-point motion or heat holds it. The response to a strain is given only at a minimum. That vibration's kinetic energy is 57% Na and 39% O. Moving the atoms along the vibration at 38i cm⁻¹ would lower the space group to P4.", "The remaining notes are on the crystal's structure and ground state.", "Another structure of this formula, one from the Materials Project in space group P2_1/c, lies 38 meV per atom below the crystal."]}, "run_times": {"this_property": ["r²SCAN+U finite-difference Γ-point phonons with their ground state (26 atoms, 54 k-points, spin-polarised): 16 min on 16 vCPUs (Intel Xeon).", "r²SCAN+U single point with Berry-phase polarisation, 28 runs (26 atoms, 96 k-points, spin-polarised): 14 to 66 s each on 16 vCPUs, summing to 20 min.", "HSE06 single point (26 atoms, 16 k-points, spin-polarised): 88 s on 16 vCPUs (AMD EPYC).", "HSE06 DFPT permittivity and Born charges with their ground state (26 atoms, 16 k-points, further k-points of its own for the field's response, spin-polarised): 7.1 min on 32 vCPUs (Intel Xeon).", "Together these used 14 vCPU-hours."]}}